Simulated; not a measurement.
{"formula": "Mg3Al2Si3O12", "space_group": "Ia-3d", "property": "the band gap in LAK, TASK, mTASK or HLE17, semilocal stand-ins for a hybrid", "method": {"name": "a meta-GGA made for gaps, starting from the crystal as relaxed in r²SCAN", "program": "VASP 6.6.1", "settings": {"functional": "HLE17"}, "run_in": "HLE17", "in_general": "Each meta-GGA is self-consistent on the ground state's structure and magnetic order, without spin–orbit coupling. In our tests against measured gaps, mean errors for s–p semiconductors and wide-gap insulators were: TASK +0.1 and −0.5 eV, mTASK +0.4 and +0.5, LAK −0.2 and −2.4, HLE17 −0.3 and −1.7, and r²SCAN −0.6 and −2.5. All were low for oxides with empty d shells, and TASK averaged −0.7 in oxides and fluorides. VASP gives the levels, and our own scripts find the band edges. Any check in GPAW calls Libxc through a wrapper of our own for LAK and HLE17, and makes some of its PAW files afresh.", "caveats": ["HLE17's authors scaled its exchange and correlation empirically, partly to match semiconductors' measured band gaps, and this crystal may have been among those used."]}, "values": {"band_gap_in_HLE17_in_eV": 6.23, "excess_of_the_least_direct_gap_over_the_band_gap_in_HLE17_in_eV": 0.06}, "structure": {"cell": {"a": 11.449}, "sites": [["Mg", "24c", 0.125, 0, 0.25], ["Al", "16a", 0, 0, 0], ["Si", "24d", 0.375, 0, 0.25], ["O", "96h", 0.033, 0.5506, 0.3467]], "relaxed_in": "r²SCAN", "starting_structure": "a measured one from the Crystallography Open Database"}, "notes_on_the_results": {"notes": ["Band gap in HLE17, by VASP, on the structure that r²SCAN gave: 6.23 eV, indirect, from H to Γ. The least direct gap is 6.30 eV, at Γ.", "Band gap in r²SCAN itself, by our DFT code in the ground state: 6.04 eV, indirect, from H to Γ."]}, "run_times": {"this_calculation": ["VASP, HLE17 ground state and band-edge search (80 atoms, 3×3×3 k-mesh): 45 min on 16 vCPUs (Intel Xeon)."]}}